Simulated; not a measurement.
{"formula": "La2Ag3Al5", "space_group": "P-4m2", "property": "relaxed structure and formation energy", "method": {"name": "r²SCAN", "program": "dft", "known_error": "On alloys and other crystals with few anions or none in our tests, it missed measured formation enthalpies by 0.05 eV per atom and volumes by 1.5% on average. Its competing phases and elements may have used any of our builds. Put on one zero, their energies agreed within 0.13 meV per atom in nine of ten, but about one magnetic run in fifty ended in another state."}, "notes": ["A learned potential took the relaxation's first steps, and DFT finished it. No distortion of lower symmetry was looked for, except any that an order of spins or orbitals brings, so the crystal may be unstable against one.", "The hull is built from a list of measured and predicted phases of these elements, in the same method. Most of those were relaxed by a learned potential and then loosely by DFT, which in a few left the potential's cell as it was.", "In our tests the cohesive energies of 22 transition metals missed by 0.4 eV per atom on average, and a compound carries its elements' errors in proportion.", "The states at the Fermi level are averaged over about 0.1 eV.", "A label such as Ag1 counts that element's sites, in the structure's order.", "The formation energy is relative to double hcp La, fcc Ag and fcc Al."], "values": {"formation_energy_eV_per_atom": -0.349, "energy_above_hull_meV_per_atom": 87, "cohesive_energy_eV_per_atom": 3.79, "band_gap_eV": 0.0, "states_at_fermi_level_per_eV_per_atom": 0.54, "unenhanced_sommerfeld_coefficient_mJ_per_K2_per_mol_of_atoms": 1.28, "density_g_per_cm3": 5.67, "volume_Å3_per_atom": 21.56, "magnetic_order": "none", "dimensions_of_bonding": 3, "is_polar": false, "nearest_neighbours_Å": {"Ag–Al": 2.52, "Al–Al": 2.67, "Ag–Ag": 2.7, "La–Al": 3.31}, "neighbours": {"La": "10 Al (4 at 3.31, 4 at 3.46 and 2 at 3.67 Å) and 6 Ag (4 at 3.38 and 2 at 3.67 Å)", "Ag1": "4 Ag at 2.70 Å, 4 Al at 3.10 Å and 4 La at 3.67 Å [distorted cuboctahedron]", "Ag2": "3 Al (1 at 2.52 and 2 at 2.70 Å), 2 Ag at 2.70 Å and 4 La at 3.38 Å", "Al1": "8 Ag (4 at 2.70 and 4 at 3.10 Å) and 4 La at 3.67 Å [distorted cuboctahedron]", "Al2 and Al3": "8 Al (4 at 2.67 and 4 at 3.10 Å) and 4 La at 3.46 Å [distorted cuboctahedron]", "Al4": "1 Ag at 2.52 Å, 4 Al at 2.67 Å and 4 La at 3.31 Å"}, "lowest_mixture_of_other_formulas": [{"formula": "LaAgAl3", "space_group": "Cmcm", "share_of_atoms": 0.5, "formation_energy_eV_per_atom": -0.469, "structure_is_from": "Alexandria"}, {"formula": "La2Ag5Al5", "space_group": "Pmmm", "share_of_atoms": 0.4, "formation_energy_eV_per_atom": -0.394, "structure_is_from": "Alexandria"}, {"formula": "LaAgAl", "space_group": "Imm2", "share_of_atoms": 0.1, "formation_energy_eV_per_atom": -0.439, "structure_is_by_analogy": true}], "energy_above_that_mixture_meV_per_atom": 87}, "structure": {"cell": {"a": 4.378, "c": 11.248}, "sites": [["La", "2g", 0, 0.5, 0.2615], ["Ag", "1a", 0, 0, 0], ["Ag", "2g", 0, 0.5, 0.8595], ["Al", "1b", 0.5, 0.5, 0], ["Al", "1c", 0.5, 0.5, 0.5], ["Al", "1d", 0, 0, 0.5], ["Al", "2g", 0, 0.5, 0.6352]], "relaxed_in": "r²SCAN", "before_relaxation": {"source": "a calculated one from the Alexandria database", "space_group": "P-4m2", "cell": {"a": 4.365, "c": 11.439}, "sites": [["La", "2g", 0, 0.5, 0.264], ["Ag", "1a", 0, 0, 0], ["Ag", "2g", 0, 0.5, 0.8559], ["Al", "1b", 0.5, 0.5, 0], ["Al", "1c", 0.5, 0.5, 0.5], ["Al", "1d", 0, 0, 0.5], ["Al", "2g", 0, 0.5, 0.6342]]}}, "notes_on_the_results": {"notes": ["Another structure of this formula, one from Alexandria in space group Ibam, lies 81 meV per atom below the crystal. That structure has a formation energy of −0.431 eV per atom and 21.2 Å³ per atom, and is listed with 20 atoms in its primitive cell. On its own mesh of k-points, that structure's gap is zero in r²SCAN.", "No lower state came from starting with parallel or opposed spins."]}, "run_times": {"relaxation_and_ground_state": ["The learned potential PET-MAD, first guess at the structure, which DFT may not use (10 atoms): 13 s on 4 vCPUs (Intel Xeon).", "r²SCAN single point, 9 runs: from 18 s (10 atoms, 144 k-points, light settings) to 2.2 min (20 atoms, 72 k-points, spin-polarised, light settings) on 4 vCPUs (Intel Xeon), summing to 8.0 min.", "r²SCAN single point, 2 runs (20 atoms, 72 k-points, spin-polarised, light settings): 22 to 27 s each on 16 vCPUs (Intel Xeon).", "r²SCAN relaxation, 2 runs (10 atoms): 8 s (196 k-points, 8 steps) and 14 s (384 k-points, 6 steps) on 16 vCPUs.", "r²SCAN single point with band energies (10 atoms, 196 k-points, bands at 121 k-points): 14 s on 16 vCPUs (Intel Xeon).", "Together these used 55 vCPU-minutes."]}}